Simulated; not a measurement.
{"material": "amorphous SiO₂/largely crystalline HfO₂ with an oxide layer of 75% Zr and 25% Al", "family": "dipole layers between amorphous silica and largely crystalline hafnia", "design": {"dopant": "Zr", "codopant": "Al", "share": 25}, "added_cations_1e14_per_cm2": {"Al": 1.81, "Zr": 5.44}, "method": "Learned potentials made this structure. NEP89 quenched the two films, and PET-MAD relaxed them, and then, with every mass set to 25 u, melted the middle of the stack at 5000 K, held it at 3200 K for 4.5 ps, cooled it to 1400 K in 9 ps and then to 100 K, and relaxed it. r²SCAN at 500 eV (PAW, Γ point, dipole correction) then relaxed it for up to 12 steps, towards 0.12 eV/Å. Atoms tagged 0 stayed where the potentials put them, and those tagged 2 moved as one body. The undoped stacks' and crystalline oxides' values were calculated beforehand in the DFT code, with the same PAW files. A threshold shift is the vacuum step of a blank, which is the same stack with a layer of HfO₂, less this stack's.", "check_against_measurements": "This method missed its check: for six elements, differences between mean shifts were 0.32 V off, where 0.25 was allowed and predicting no change gives 0.44. That supports a large change's direction, and not its size. The other quantities are unchecked. Measured with Al alone, in other stacks: +40 mV for each 10¹⁴/cm² (Suarez-Segovia et al., IEEE Electron Device Letters), and +0.12 V for 0.56 nm of its oxide (Zheng et al., IEEE Transactions on Electron Devices, 2022). No measured shift was compared for Zr.", "limits": "There is no silicon channel, gate metal or fixed charge, and the layer was put at the interface by hand. The potentials have no explicit long-range electrostatics. PET-MAD's energies favour large dipoles more than r²SCAN's do, so it probably exaggerates differences between layers. The slab's free faces can set its gap. The melt's height is fixed by an assumed volume for each oxide, which the added thickness mostly repeats.", "note": "This is one small glass. Its step scatters from glass to glass by 0.6 to 1.2 V, depending on the layer, so only the mean of many is a prediction. A state's shares are as the DFT code divides it among the atoms, and another division would give other shares.", "zero_of_the_shifts": "The blank only adds HfO₂ to HfO₂, which should shift nothing, yet its vacuum step lies 0.26 ± 0.05 V from that of the stack with no layer, for an unknown cause. So the zero of these shifts is unsure by about that much, and those from the blank were mostly more negative than the measured ones. This layer's mean shift is negative from the blank and positive from the stack with no layer, so the calculation doesn't show which way it moves a threshold.", "threshold_shift_of_all_cells_V": {"mean": -0.049, "standard_error": 0.066, "cells": 128, "mean_from_the_stack_with_no_layer": 0.216}, "r2SCAN": {"vacuum_step_hafnia_less_silica_eV": -1.994, "slab_gap_eV": 4.23, "highest_filled_state_shares": {"O": 0.96, "Si": 0.01, "Hf": 0.02, "Al": 0.0, "Zr": 0.01}, "lowest_empty_state_shares": {"O": 0.39, "Si": 0.0, "Hf": 0.6, "Al": 0.0, "Zr": 0.01}, "threshold_shift_V": 0.533, "largest_force_left_eV_per_angstrom": 0.071, "dopants": {"Al": {"effective_coordination_number": 4.38, "oxygen_bond_angstrom": 1.808, "share_of_its_oxygens_on_Si": 0.33, "share_of_its_oxygens_on_Hf": 0.56}, "Zr": {"effective_coordination_number": 4.95, "oxygen_bond_angstrom": 2.058, "share_of_its_oxygens_on_Si": 0.35, "share_of_its_oxygens_on_Hf": 0.62}}, "Si_O_Si_bridges": 41, "oxygens_on_one_Si": 14, "O_O_bonds": 0}, "structure_from_the_learned_potentials": {"cell_angstrom": [10.5, 10.5, 29.0], "elements": "O Si O O O O O O O O O O O Si Si Si O O Si Si O O O O Si Si O Si Si O Si O Si O O O O Si O Si Si O O O Si O O O O O Si O O O O O O O Si O Si O Si O O Si Si Si Si O O O Hf O O Hf Hf O O O O O O O O O O O O Hf O O O Hf O Hf O O O O O O Hf O Hf O O Hf Hf Hf O O Hf O O O Hf Hf O O O O Hf O Hf Hf O Hf O Hf O Hf O O Hf Hf O O O Hf O O O Hf O O Al Zr O O Zr Zr O O O Zr O O O O Zr O O Al O Zr O", "tags": "01100111000100001100110111110001100100111000001010010110000111100011001111121122222111212221111211212221112211212222112211212122112221122211121211111111111111111111111", "positions_angstrom": [[9.02, 7.674, 6.03], [8.956, 9.707, 16.349], [7.275, 3.694, 16.256], [6.569, 7.898, 8.64], [5.704, 0.952, 7.682], [3.778, 8.972, 16.315], [3.463, 7.62, 10.443], [2.581, 1.612, 9.902], [7.184, 9.766, 6.093], [5.627, 4.313, 5.464], [6.888, 3.154, 7.349], [1.595, 3.933, 10.887], [9.786, 10.264, 5.99], [10.114, 6.482, 6.368], [3.222, 9.884, 6.311], [6.782, 3.162, 5.721], [5.43, 8.69, 11.62], [0.673, 5.753, 16.592], [4.653, 4.762, 6.73], [9.652, 3.538, 6.005], [5.64, 6.25, 10.392], [9.143, 8.476, 15.258], [3.261, 10.345, 7.863], [6.016, 2.632, 9.685], [4.714, 7.243, 11.341], [2.107, 7.892, 9.685], [1.832, 9.504, 9.732], [0.59, 1.595, 16.224], [9.175, 4.836, 8.627], [6.327, 1.685, 5.23], [5.993, 0.391, 6.158], [7.62, 9.498, 10.565], [6.511, 0.992, 13.349], [0.166, 2.249, 5.863], [3.303, 5.57, 6.306], [5.685, 1.573, 12.06], [5.41, 5.811, 7.696], [2.508, 6.942, 6.723], [7.269, 10.123, 13.021], [5.689, 2.966, 11.214], [7.967, 8.511, 9.341], [2.224, 7.022, 8.315], [3.272, 8.268, 6.23], [9.987, 6.098, 7.96], [8.67, 9.215, 6.521], [1.891, 0.118, 5.689], [8.869, 7.392, 10.141], [4.352, 3.371, 7.567], [6.736, 3.97, 11.898], [10.084, 5.055, 5.558], [0.534, 0.724, 6.393], [10.078, 5.632, 11.934], [1.067, 7.062, 6.011], [2.51, 2.135, 12.584], [4.204, 6.775, 12.807], [8.748, 9.251, 8.142], [8.274, 3.358, 5.149], [9.363, 3.619, 7.588], [5.638, 2.512, 8.155], [7.625, 2.021, 13.868], [6.985, 8.947, 11.962], [4.148, 3.49, 11.141], [0.036, 4.189, 11.343], [4.597, 10.316, 5.59], [0.81, 0.624, 8.022], [6.348, 6.304, 8.896], [2.709, 2.778, 11.063], [10.039, 7.11, 11.246], [2.168, 0.381, 8.912], [7.698, 5.417, 8.891], [7.506, 7.592, 12.69], [0.913, 7.176, 10.445], [0.42, 7.256, 18.069], [10.144, 2.914, 16.144], [5.073, 6.489, 18.826], [1.968, 0.762, 23.418], [2.093, 10.0, 19.677], [3.217, 1.079, 19.469], [3.717, 7.161, 23.85], [3.717, 9.968, 23.791], [7.216, 9.97, 23.798], [7.219, 1.911, 23.849], [3.718, 4.718, 23.796], [7.474, 8.661, 20.065], [6.988, 3.345, 20.039], [8.372, 1.079, 18.819], [8.958, 4.765, 21.842], [5.285, 0.684, 14.397], [8.966, 7.486, 22.035], [8.967, 0.764, 23.421], [5.466, 10.013, 21.837], [5.792, 8.453, 14.872], [3.746, 6.277, 16.177], [5.425, 10.215, 16.34], [0.208, 9.178, 20.136], [1.968, 6.013, 23.423], [8.837, 3.791, 18.259], [2.373, 6.3, 18.366], [8.956, 10.014, 21.837], [10.214, 0.182, 15.88], [7.215, 4.72, 23.804], [5.466, 4.764, 21.842], [5.469, 0.763, 23.422], [7.262, 5.919, 19.903], [5.496, 4.766, 19.771], [3.515, 8.687, 19.991], [3.717, 1.909, 23.848], [0.218, 3.349, 22.323], [8.878, 9.948, 19.706], [1.844, 4.774, 19.78], [1.965, 4.76, 21.84], [9.699, 4.125, 9.97], [3.719, 8.598, 22.32], [1.968, 2.234, 22.031], [5.468, 7.486, 22.037], [1.965, 10.009, 21.835], [3.778, 7.907, 18.043], [9.27, 4.654, 16.47], [0.215, 9.968, 23.788], [0.218, 7.161, 23.848], [1.466, 1.33, 17.533], [6.726, 6.4, 16.635], [0.218, 8.598, 22.319], [1.781, 8.788, 18.036], [7.218, 3.354, 22.326], [9.086, 5.022, 19.755], [7.219, 7.162, 23.851], [3.718, 3.35, 22.322], [0.216, 3.696, 20.232], [7.154, 2.49, 18.138], [0.219, 1.909, 23.848], [8.966, 6.015, 23.426], [5.47, 2.236, 22.036], [3.358, 3.822, 15.868], [5.403, 4.75, 16.04], [5.469, 6.014, 23.426], [8.968, 2.238, 22.034], [0.216, 4.719, 23.794], [5.689, 8.813, 17.896], [3.472, 2.178, 17.9], [3.688, 3.919, 20.223], [1.968, 7.483, 22.033], [9.014, 6.347, 17.971], [7.217, 8.603, 22.323], [2.098, 8.424, 14.215], [9.279, 8.992, 17.818], [0.808, 1.878, 13.182], [3.899, 7.666, 14.604], [6.109, 5.648, 14.325], [10.259, 3.105, 12.511], [0.295, 9.145, 13.928], [3.709, 2.203, 14.549], [1.495, 1.837, 14.847], [5.351, 3.362, 14.461], [7.506, 10.336, 16.27], [7.325, 3.974, 13.796], [5.222, 3.794, 17.965], [2.19, 3.813, 18.059], [8.669, 5.367, 14.662], [3.724, 1.127, 16.196], [7.377, 7.196, 14.641], [0.28, 6.242, 19.789], [0.297, 0.276, 12.961], [2.392, 5.116, 16.816], [5.606, 1.248, 17.757], [6.986, 7.336, 18.432], [10.072, 8.144, 12.461]]}, "structure_after_r2SCAN": {"cell_angstrom": [10.5, 10.5, 29.0], "elements": "O Si O O O O O O O O O O O Si Si Si O O Si Si O O O O Si Si O Si Si O Si O Si O O O O Si O Si Si O O O Si O O O O O Si O O O O O O O Si O Si O Si O O Si Si Si Si O O O Hf O O Hf Hf O O O O O O O O O O O O Hf O O O Hf O Hf O O O O O O Hf O Hf O O Hf Hf Hf O O Hf O O O Hf Hf O O O O Hf O Hf Hf O Hf O Hf O Hf O O Hf Hf O O O Hf O O O Hf O O Al Zr O O Zr Zr O O O Zr O O O O Zr O O Al O Zr O", "tags": "01100111000100001100110111110001100100111000001010010110000111100011001111121122222111212221111211212221112211212222112211212122112221122211121211111111111111111111111", "positions_angstrom": [[9.02, 7.674, 6.03], [8.743, 9.789, 16.344], [7.048, 3.781, 16.261], [6.569, 7.898, 8.64], [5.704, 0.952, 7.682], [3.545, 9.027, 16.283], [3.479, 7.659, 10.372], [2.557, 1.62, 9.903], [7.184, 9.766, 6.093], [5.627, 4.313, 5.464], [6.888, 3.154, 7.349], [1.533, 3.946, 10.892], [9.786, 10.264, 5.99], [10.114, 6.482, 6.368], [3.222, 9.884, 6.311], [6.782, 3.162, 5.721], [5.398, 8.746, 11.566], [0.424, 5.833, 16.612], [4.653, 4.762, 6.73], [9.652, 3.538, 6.005], [5.639, 6.274, 10.4], [8.957, 8.539, 15.277], [3.261, 10.345, 7.863], [5.975, 2.65, 9.694], [4.696, 7.293, 11.307], [2.095, 7.906, 9.67], [1.815, 9.513, 9.73], [0.351, 1.7, 16.18], [9.175, 4.836, 8.627], [6.327, 1.685, 5.23], [5.993, 0.391, 6.158], [7.633, 9.507, 10.576], [6.368, 1.023, 13.368], [0.166, 2.249, 5.863], [3.303, 5.57, 6.306], [5.591, 1.586, 12.047], [5.41, 5.811, 7.696], [2.508, 6.942, 6.723], [7.167, 10.176, 13.033], [5.606, 2.981, 11.213], [7.959, 8.519, 9.34], [2.224, 7.022, 8.315], [3.272, 8.268, 6.23], [9.987, 6.098, 7.96], [8.67, 9.215, 6.521], [1.891, 0.118, 5.689], [8.862, 7.391, 10.124], [4.352, 3.371, 7.567], [6.613, 3.997, 11.937], [10.084, 5.055, 5.558], [0.534, 0.724, 6.393], [10.067, 5.667, 11.942], [1.067, 7.062, 6.011], [2.392, 2.139, 12.575], [4.116, 6.879, 12.77], [8.748, 9.251, 8.142], [8.274, 3.358, 5.149], [9.363, 3.619, 7.588], [5.638, 2.512, 8.155], [7.448, 2.07, 13.929], [6.936, 8.998, 11.956], [4.068, 3.505, 11.149], [-0.022, 4.217, 11.352], [4.597, 10.316, 5.59], [0.81, 0.624, 8.022], [6.348, 6.304, 8.896], [2.637, 2.784, 11.06], [10.021, 7.132, 11.234], [2.168, 0.381, 8.912], [7.698, 5.417, 8.891], [7.41, 7.644, 12.722], [0.921, 7.207, 10.482], [0.16, 7.344, 18.089], [9.906, 3.016, 16.122], [4.796, 6.578, 18.839], [1.686, 0.87, 23.42], [1.818, 10.076, 19.68], [2.942, 1.152, 19.441], [3.435, 7.269, 23.851], [3.434, 10.076, 23.792], [6.933, 10.078, 23.8], [6.936, 2.02, 23.85], [3.435, 4.827, 23.797], [7.207, 8.755, 20.059], [6.721, 3.44, 20.049], [8.1, 1.173, 18.845], [8.675, 4.874, 21.844], [5.111, 0.733, 14.385], [8.684, 7.595, 22.036], [8.684, 0.873, 23.422], [5.184, 10.122, 21.838], [5.592, 8.515, 14.865], [3.509, 6.339, 16.18], [5.196, 10.282, 16.333], [-0.066, 9.236, 20.146], [1.685, 6.121, 23.424], [8.588, 3.878, 18.268], [2.11, 6.387, 18.371], [8.674, 10.122, 21.838], [9.967, 0.294, 15.86], [6.933, 4.829, 23.805], [5.184, 4.873, 21.843], [5.186, 0.872, 23.424], [6.988, 6.0, 19.904], [5.221, 4.85, 19.772], [3.234, 8.773, 19.995], [3.435, 2.017, 23.85], [-0.064, 3.458, 22.324], [8.609, 10.034, 19.707], [1.576, 4.848, 19.774], [1.683, 4.869, 21.842], [9.652, 4.139, 9.984], [3.437, 8.707, 22.321], [1.686, 2.343, 22.032], [5.185, 7.594, 22.038], [1.682, 10.118, 21.837], [3.51, 7.989, 18.028], [9.034, 4.748, 16.488], [-0.067, 10.077, 23.79], [-0.064, 7.269, 23.85], [1.236, 1.439, 17.48], [6.476, 6.475, 16.654], [-0.064, 8.706, 22.32], [1.525, 8.879, 18.029], [6.935, 3.463, 22.327], [8.818, 5.117, 19.756], [6.936, 7.271, 23.852], [3.436, 3.458, 22.324], [-0.052, 3.778, 20.232], [6.896, 2.584, 18.146], [-0.063, 2.018, 23.849], [8.684, 6.123, 23.427], [5.187, 2.345, 22.038], [3.122, 3.886, 15.867], [5.163, 4.821, 16.043], [5.186, 6.122, 23.428], [8.685, 2.346, 22.036], [-0.066, 4.827, 23.795], [5.416, 8.902, 17.91], [3.211, 2.241, 17.871], [3.417, 4.004, 20.233], [1.685, 7.592, 22.034], [8.759, 6.451, 17.988], [6.935, 8.712, 22.324], [1.907, 8.456, 14.191], [9.068, 9.106, 17.824], [0.676, 1.901, 13.152], [3.709, 7.712, 14.574], [5.9, 5.711, 14.342], [10.162, 3.136, 12.501], [0.11, 9.188, 13.917], [3.514, 2.26, 14.538], [1.285, 1.924, 14.828], [5.142, 3.416, 14.486], [7.278, 10.386, 16.273], [7.118, 4.019, 13.849], [4.986, 3.887, 17.965], [1.959, 3.901, 18.059], [8.457, 5.439, 14.675], [3.504, 1.179, 16.169], [7.176, 7.26, 14.653], [0.021, 6.316, 19.8], [0.166, 0.304, 12.94], [2.149, 5.191, 16.812], [5.362, 1.337, 17.743], [6.702, 7.42, 18.447], [9.956, 8.18, 12.439]]}, "run_times": ["melt and quench of 2 cells with the learned potential PET-MAD, 64 runs (167 atoms): 2,811 to 7,148 s each on 4 vCPUs (AMD EPYC, Intel Xeon).", "r²SCAN relaxation, 128 runs (167 atoms): 130 to 963 s each on 16 vCPUs (AMD EPYC, Intel Xeon).", "HSE06 single point, 4 runs (167 atoms): 444 to 1,041 s each on 16 vCPUs (AMD EPYC, Intel Xeon)."]}